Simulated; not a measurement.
{"formula": "C18H20Cd2N10O12", "space_group": "P-1", "property": "refractive index and optical absorption", "method": {"name": "r²SCAN+rVV10 by independent particles, moved to HSE06's gap, without excitons, local fields, phonons or spin–orbit coupling", "program": "dft", "known_error": "In our tests on 54 crystals with direct gaps over 1.2 eV, it missed the refractive index measured below the gap by 3% on average, while Abbe numbers were about a quarter too high, and absorption near the edge was often only half the measured."}, "notes": ["Local fields, which are strong in a molecule or a molecular ion, would lower the index most along its bonds, and can halve the birefringence, though they hardly changed a carbonate's.", "Coordinates of k are in the reciprocal axes of the conventional cell.", "The remaining notes are on the crystal's structure and ground state.", "The gap in r²SCAN+rVV10 is typically 20 to 30% too narrow, by our tests."], "caution": "The crystal's structure or ground state is in some doubt; see the notes after the results.", "structure": {"cell": {"a": 6.894, "b": 8.37, "c": 10.629, "alpha": 81.96, "beta": 86.19, "gamma": 73.56}, "sites": [["Cd", "1a", 0, 0, 0], ["Cd", "1b", 0, 0, 0.5], ["C", "2i", 0.0849, 0.3119, 0.1332], ["C", "2i", 0.1994, 0.3122, 0.4489], ["C", "2i", 0.2807, 0.9155, 0.7603], ["C", "2i", 0.2915, 0.2417, 0.9806], ["C", "2i", 0.3445, 0.3933, 0.402], ["C", "2i", 0.3837, 0.0749, 0.3635], ["C", "2i", 0.4078, 0.8926, 0.3501], ["C", "2i", 0.4255, 0.4935, 0.9523], ["C", "2i", 0.472, 0.8425, 0.6844], ["O", "2i", 0.117, 0.959, 0.7031], ["O", "2i", 0.1566, 0.7709, 0.1506], ["O", "2i", 0.2034, 0.5057, 0.6695], ["O", "2i", 0.2693, 0.8279, 0.3971], ["O", "2i", 0.2975, 0.9099, 0.8777], ["O", "2i", 0.4339, 0.1797, 0.7054], ["N", "2i", 0.1548, 0.1894, 0.057], ["N", "2i", 0.1701, 0.4358, 0.108], ["N", "2i", 0.2212, 0.1554, 0.4288], ["N", "2i", 0.3013, 0.3885, 0.0102], ["N", "2i", 0.4938, 0.6842, 0.6635], ["H", "2i", 0.0285, 0.688, 0.7921], ["H", "2i", 0.0678, 0.3721, 0.5035], ["H", "2i", 0.1534, 0.7931, 0.2381], ["H", "2i", 0.1359, 0.6598, 0.1513], ["H", "2i", 0.2892, 0.3902, 0.6843], ["H", "2i", 0.298, 0.5735, 0.6699], ["H", "2i", 0.331, 0.5213, 0.4186], ["H", "2i", 0.3282, 0.618, 0.9203], ["H", "2i", 0.3794, 0.1794, 0.9045], ["H", "2i", 0.495, 0.5641, 0.129]], "relaxed_in": "r²SCAN+rVV10", "starting_structure": "a measured one from the Crystallography Open Database"}, "values": {"refractive_index_at_long_wavelengths": 1.73, "electronic_permittivity": 2.98, "refractive_index_at_589_nm": 1.76, "refractive_index_at_589_nm_by_polarisation": {"at 39° from c": 1.57, "at 38° from b": 1.83, "at 52° from c": 1.86}, "birefringence_at_long_wavelengths": 0.262, "birefringence_at_589_nm": 0.289, "abbe_number": 30, "onset_of_direct_absorption_at_1_per_μm_eV": 4.16, "onset_above_band_gap_eV": 0.03, "onset_of_direct_absorption_at_10_per_μm_eV": 4.63, "direct_absorption_at_589_nm_per_μm": 0, "efficiency_of_an_ideal_solar_cell_0.5_μm_thick_by_direct_absorption_percent": 0.0}, "ground_state": {"method": "r²SCAN+rVV10", "program": "dft", "energy_above_hull_meV_per_atom": 197, "magnetic_order": "none"}, "notes_on_the_results": {"notes": ["Every transition is moved up by 1.22 eV, which makes the least direct gap 4.16 eV, as in HSE06. The band gap in HSE06 is 4.13 eV, and without phonons nothing is absorbed between the two.", "The transition across r²SCAN+rVV10's least direct gap, at the zone-boundary point k = (0.5, 0.5, 0), is weak: its Kane energy 2|p|²/m is 0.02 eV, as a mean over polarisations. The first transition at that point whose mean Kane energy is 1 eV or more lies 2.80 eV higher.", "Some polarisation reaches 1 per μm at 4.16 eV, and at 4.80 eV all of them do, a spread of 0.64 eV. The first polarisation lies at 38° from c and the last at 45° from c, 37° apart.", "Up to 11 eV, the mean ε₂, smoothed by 0.1 eV, has peaks of 1.2 at 4.8 eV, 1.6 at 5.5 eV, 2.6 at 7.5 eV and 3.3 at 8.2 eV.", "The onsets share the error of HSE06's gap. In our tests on crystals other than halides to which it gave 4 to 6 eV, HSE06 missed 14 measured band gaps by 0.4 eV on average, nearly always too narrow, and 28 edges of absorption by as much, either way.", "The remaining notes are on the crystal's structure and ground state.", "Its volume ends 5% smaller than in the measured structure from which it began."]}, "run_times": {"this_property": ["HSE06 single point with band energies (62 atoms, 18 k-points, bands at 9 k-points): 45 s on 32 vCPUs (AMD EPYC).", "r²SCAN+rVV10 single point with independent-particle optics (62 atoms, 32 k-points, 16-point k-mesh for the optics, 272 bands, k·p interpolation between the k-points): 47 s on 16 vCPUs (AMD EPYC).", "r²SCAN+rVV10 single point with independent-particle optics (62 atoms, 32 k-points, 1 k-point for the optics, 86 empty bands): 38 s on 16 vCPUs (AMD EPYC).", "Together these used 47 vCPU-minutes."]}}